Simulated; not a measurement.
{"reaction": "Y(NEtMe)3 + NH3 → Y(NH2)(NEtMe)2 + HNEtMe", "what": "Exchange of NEtMe in tris(ethylmethylamido)yttrium with NH3, in the gas", "ligands": {"NEtMe": "ethylmethylamido", "NH2": "amido"}, "about": "Each species is calculated as one uncharged molecule in vacuum, in its lowest form found, whatever its form in a real solid, liquid or vapour. Molecules are chosen to fill series, and some have never been made.", "series": ["Exchange of NEtMe in M(NEtMe)3 with NH3, in the gas", "Exchange of X in YX3 with NH3, in the gas"], "method": {"program": "The DFT code, in Gaussian basis sets, with all electrons and scalar relativity (X2C).", "structures": "Shapes, conformers and spins were searched with the learned potential OrbMol-v2. The lowest few of each spin were then relaxed in PBE0-D3(BJ), which also gave the harmonic vibrations. That used x2c-TZVPPall on C and H, and the energies' basis on other atoms.", "energies": "Single points on those structures, each with a search for lower electronic states, in x2c-TZVPPall (quadruple zeta from K on) with added diffuse functions, and with no counterpoise correction. Open shells are unrestricted, and so is a singlet where that lowers it. Each species has the spin that is lowest in ωB97M-V, which is the main method. ωB97M(2) is a double hybrid.", "CCSD(T)": "On restricted Hartree–Fock orbitals, in x2c-TZVPPall, plus MP2's change on going to x2c-QZVPPall with added diffuse functions. Hf to Hg instead have cc-pwCVTZ-PP and cc-pwCVQZ-PP, with core potentials. The valence is correlated, with any shells just under it, and the rest is frozen. It isn't extrapolated to a complete basis.", "thermal_terms": "An ideal gas at 1 bar, of rigid rotors with PBE0-D3(BJ)'s unscaled harmonic vibrations. The entropy of modes under about 100 cm⁻¹ is damped by Grimme's formula. Only one conformer counts, so entropies and free energies of floppy molecules are rough. All the methods share these terms, and the spin–orbit shift.", "charges_and_bond_orders": "Intrinsic charges and spin populations come from the DFT code's own form of intrinsic atomic orbitals, and bond orders are Wiberg–Mayer indices in similar orbitals.", "spin_orbit_coupling": "Its shift is that of self-consistent two-component PBE0, in a triple-zeta basis with spin–orbit core potentials on heavy atoms. A light degenerate radical has its first-order lowering instead, and a free F, Cl or Br atom has its hydride's shift plus that lowering (an atom's from the DFT code's built-in PBE atom)."}, "check_against_measurements": "This reaction counts as unchecked, as the check had too few cases like it. On 30 measured exchange enthalpies (nearly all the mean, per ligand, of replacing all of a centre's halides, methyls or hydrides with HF or water), ωB97M-V is off by a mean of 5 kJ/mol (11%), and passes the marks that were set beforehand.", "check_of_the_search": "Of 139 random reactions that were searched again, with 2.5 times the effort and other random starts, 0 of 263 species and 2 of 32 saddles came out over 4 kJ/mol lower. The largest fall in a barrier was 41 kJ/mol (13%). The reaction enthalpies moved by a mean of 0.1 kJ/mol (0.04%). That leaves out 1 whose repeat hadn't ended.", "products_less_reactants": {"enthalpy_at_298_K_kJ_per_mol": {"ωB97M-V": -2.1, "PBE0-D3(BJ)": 0.8, "r²SCAN-D4": 2.7, "ωB97M(2)": -0.9, "CCSD(T)": 0.7}, "agreement": "The 5 values leave its sign open, as at least one is within 4 kJ/mol of zero. They span 5 kJ/mol.", "its_parts_kJ_per_mol": {"ωB97M-V electronic energy": -5.3, "spin–orbit shift": 0.0, "PBE0-D3(BJ) zero-point energy": 7.1, "heating to 298 K": -3.9}, "PBE0-D3(BJ)_entropy_at_298_K_J_per_mol_K": 41, "ωB97M-V_Gibbs_energy_at_1_bar_kJ_per_mol": {"298 K": -14, "500 K": -25, "700 K": -36}, "D3(BJ)_dispersion's_part_of_PBE0's_value_kJ_per_mol": 14.6}, "barrier": {"path": "One step, in the reactant's spin, in which one molecule of the co-reactant binds to the centre, and passes a hydrogen to the leaving ligand's donor atom. No other mechanism was searched, and one may be faster. Any complex of the two reactants isn't calculated here. Where a Lewis acid meets a base such as NH3 or H2O, the barrier from their complex can be higher by 100 kJ/mol or more.", "search": "It's the lowest found in 48 tries with the learned potential OrbMol-v2, refined in PBE0-D3(BJ). Only the potential's own saddle, which lies close by, was followed downhill to both sides.", "check_against_measurements": "This kind of step is unchecked, as the check had no such case. A check on 9 measured activation energies (of β-hydride elimination from alkyls of B, Al and Ga, and of the decay of SiH4, Si2H6 and GeH4) missed its marks, as only 5 gave a saddle in PBE0. With ωB97M-V added for such saddles, 9 of the same cases give one, and ωB97M-V is off by a mean of 10 kJ/mol (6.3%), and most on Si2H6, whose saddle lies under its products. Its changes between like molecules are 83% off, and too few are clear for a verdict.", "notes": ["The saddle lies below the separate reactants, which first bind to each other.", "In enthalpy the saddle lies below the separate products, so parting those takes more than this barrier."], "from_the_separate_reactants_to_the_saddle_without_tunnelling": {"enthalpy_at_298_K_kJ_per_mol": {"ωB97M-V": -59.7, "PBE0-D3(BJ)": -66.5, "r²SCAN-D4": -65.2, "ωB97M(2)": -58.9, "CCSD(T)": -61.9}, "agreement": "The 5 values agree on its sign. They span 8 kJ/mol, or 13% of ωB97M-V's.", "its_parts_kJ_per_mol": {"ωB97M-V electronic energy": -53.1, "spin–orbit shift": 0.0, "PBE0-D3(BJ) zero-point energy": -2.6, "heating to 298 K": -4.1}, "PBE0-D3(BJ)_entropy_at_298_K_J_per_mol_K": -146, "ωB97M-V_Gibbs_energy_at_1_bar_kJ_per_mol": {"298 K": -16, "500 K": 14, "700 K": 43}, "D3(BJ)_dispersion's_part_of_PBE0's_value_kJ_per_mol": -12.5}, "saddle_in_PBE0-D3(BJ)": {"imaginary_wavenumber_cm⁻¹": 1274, "breaking": [{"bond": "N–H", "length_Å": 1.288, "order": 0.46}, {"bond": "Y–N", "length_Å": 2.34, "order": 0.47}], "forming": [{"bond": "N–H", "length_Å": 1.355, "order": 0.38}, {"bond": "Y–N", "length_Å": 2.37, "order": 0.45}], "moving_hydrogen's_intrinsic_charge_e": 0.28, "centre's_intrinsic_charge_e": 1.26, "atoms_Å": "Y 0.000 0.000 0.000; C -2.195 0.439 2.061; C -2.542 -0.941 1.525; N -1.657 -1.315 0.458; C -1.950 -2.621 -0.057; H -2.860 0.739 2.871; H -1.175 0.465 2.469; H -2.286 1.204 1.279; H -3.595 -0.940 1.194; H -2.497 -1.665 2.359; H -2.966 -2.694 -0.479; H -1.254 -2.893 -0.858; H -1.874 -3.406 0.715; C 2.958 0.542 -2.008; C 1.944 -0.207 -2.849; N 0.631 -0.206 -2.243; C -0.332 -0.906 -3.066; H 3.047 0.098 -1.013; H 3.943 0.522 -2.476; H 2.673 1.591 -1.887; H 1.903 0.241 -3.856; H 2.292 -1.240 -2.999; H -0.073 -1.966 -3.198; H -1.328 -0.872 -2.611; H -0.418 -0.468 -4.072; C 1.322 -2.113 2.500; C 2.017 -0.767 2.536; N 1.581 0.092 1.471; C 2.290 1.344 1.474; H 0.237 -2.000 2.568; H 1.543 -2.639 1.567; H 1.650 -2.748 3.325; H 1.843 -0.296 3.520; H 3.109 -0.926 2.481; H 2.171 1.901 2.417; H 1.930 2.009 0.674; H 3.374 1.226 1.308; N -0.462 1.927 -1.300; H 0.122 1.028 -2.014; H -1.383 2.160 -1.650; H 0.064 2.791 -1.269"}}, "rates": {"method": "Transition-state theory for this one path, with no tunnelling or recrossing, for a free precursor molecule in 100 Pa of the co-reactant. It's capped where the step or its reverse would outrun the collisions of hard spheres 5 Å across. Where the two bind by over about 90 kJ/mol, most of the precursor can be held as their complex, and reacts more slowly than this. It's the forward rate alone, in the high-pressure limit, so a small molecule at a reactor's pressure can be far slower, and a surface far faster. The rates aren't checked against measurements, and an error of 10 kJ/mol changes one 8-fold at 300 °C. The methods share their entropies, whose error can be tenfold too, and isn't in the spread.", "200 °C": "In every method it's at the cap that the reactants' meeting sets, 10^7.0 per s, so the energies don't limit it.", "300 °C": "In every method it's at the cap that the reactants' meeting sets, 10^6.9 per s, so the energies don't limit it.", "400 °C": "In every method it's at the cap that the reactants' meeting sets, 10^6.9 per s, so the energies don't limit it."}, "species": [{"species": "Y(NEtMe)3", "name": "tris(ethylmethylamido)yttrium", "formula": "C9H24N3Y", "spin": "singlet", "starts_relaxed": {"by the learned potential": 48, "by DFT, until clearly higher": 2}, "in_PBE0-D3(BJ)": {"bonds_to_the_centre": [{"ligand": "NEtMe", "count": 3, "distances_Å": {"Y–N": 2.161}, "bond_order": 0.87, "relaxed_force_constant_N_per_m": 210, "ligand's_intrinsic_charge_e": -0.4}], "angles_degrees": {"N–Y–N": [112]}, "centre's_charge_e": {"intrinsic": 1.2, "Bader": 2.07}, "dipole_moment_D": 3.08, "highest_filled_level_eV": -5.25, "orbital_gap_eV": 4.15, "zero_point_energy_kJ_per_mol": 856.8, "entropy_at_298_K_J_per_mol_K": 599, "strongest_harmonic_infrared_bands_[cm⁻¹,km/mol]": [[1199, 225], [1245, 234], [2922, 294], [2935, 890], [2968, 175]], "atoms_Å": "Y 0.000 0.000 0.000; C -1.559 0.785 -2.575; C -1.970 -0.661 -2.344; N -1.229 -1.251 -1.264; C -1.487 -2.659 -1.143; H -1.733 1.406 -1.688; H -0.498 0.846 -2.854; H -2.122 1.239 -3.391; H -1.813 -1.223 -3.281; H -3.059 -0.696 -2.160; H -0.901 -3.092 -0.326; H -1.232 -3.214 -2.062; H -2.546 -2.878 -0.930; C 2.320 -1.980 -0.620; C 2.130 -2.121 0.881; N 1.181 -1.166 1.383; C 1.115 -1.178 2.819; H 1.383 -2.140 -1.168; H 3.038 -2.703 -1.007; H 2.714 -0.985 -0.869; H 1.824 -3.159 1.105; H 3.111 -1.993 1.372; H 2.088 -0.952 3.286; H 0.397 -0.435 3.179; H 0.795 -2.154 3.219; C 1.011 2.508 1.551; C -0.492 2.535 1.779; N -1.158 1.517 1.013; C -2.588 1.638 1.090; H 1.522 3.277 2.132; H 1.452 1.547 1.843; H 1.247 2.704 0.496; H -0.689 2.429 2.861; H -0.869 3.537 1.509; H -2.967 1.533 2.120; H -2.947 2.615 0.723; H -3.075 0.864 0.490"}}, {"species": "NH3", "name": "ammonia", "formula": "H3N", "smiles": "N", "spin": "singlet"}, {"species": "Y(NH2)(NEtMe)2", "name": "amidobis(ethylmethylamido)yttrium", "formula": "C6H18N3Y", "spin": "singlet", "starts_relaxed": {"by the learned potential": 44, "by DFT, until clearly higher": 3}, "in_PBE0-D3(BJ)": {"bonds_to_the_centre": [{"ligand": "NH2", "count": 1, "distances_Å": {"Y–N": 2.154}, "bond_order": 0.97, "relaxed_force_constant_N_per_m": 222, "ligand's_intrinsic_charge_e": -0.44}, {"ligand": "NEtMe", "count": 2, "distances_Å": {"Y–N": 2.165}, "bond_order": 0.88, "relaxed_force_constant_N_per_m": 206, "ligand's_intrinsic_charge_e": -0.42}], "angles_degrees": {"N–Y–N": [118, 121]}, "centre's_charge_e": {"intrinsic": 1.28, "Bader": 2.1}, "dipole_moment_D": 0.26, "highest_filled_level_eV": -5.5, "orbital_gap_eV": 4.34, "zero_point_energy_kJ_per_mol": 636.7, "entropy_at_298_K_J_per_mol_K": 524, "strongest_harmonic_infrared_bands_[cm⁻¹,km/mol]": [[502, 126], [542, 140], [1251, 186], [2930, 213], [2945, 514]], "atoms_Å": "Y 0.000 0.000 0.000; N -0.329 -1.631 1.367; H -1.185 -1.849 1.863; H 0.342 -2.337 1.644; C 2.989 -1.530 0.260; C 3.075 -0.566 -0.906; N 1.843 0.145 -1.127; C 1.964 1.025 -2.262; H 2.743 -1.011 1.192; H 3.940 -2.041 0.418; H 2.229 -2.297 0.082; H 3.903 0.142 -0.726; H 3.366 -1.128 -1.810; H 2.239 0.481 -3.180; H 1.020 1.538 -2.474; H 2.731 1.803 -2.117; C -3.253 0.216 0.840; C -2.887 1.499 0.120; N -1.506 1.530 -0.282; C -1.200 2.778 -0.936; H -4.308 0.209 1.117; H -3.080 -0.662 0.208; H -2.671 0.099 1.758; H -3.549 1.619 -0.756; H -3.120 2.353 0.779; H -1.777 2.924 -1.864; H -1.411 3.646 -0.293; H -0.140 2.839 -1.205"}}, {"species": "HNEtMe", "name": "ethylmethylamine", "formula": "C3H9N", "smiles": "CCNC", "spin": "singlet"}], "run_times": ["search over shapes, conformers and spins, with the learned potential OrbMol-v2, 4 runs (4 to 37 atoms): 11 to 401 s each on 4 vCPUs (AMD EPYC).", "PBE0-D3(BJ) relaxations and vibrations, in the DFT code, 2 runs (28 to 37 atoms): 389 to 690 s each on 16 vCPUs (AMD EPYC).", "single points in four functionals, with PBE0's charges and bond orders, in the DFT code, 3 runs (28 to 41 atoms): 140 to 394 s each on 16 vCPUs (AMD EPYC).", "PBE0-D3(BJ) relaxations and vibrations, in the DFT code, 2 runs (4 to 13 atoms): 7 to 25 s each on 4 vCPUs (AMD EPYC).", "single points in four functionals, with PBE0's charges and bond orders, in the DFT code, 2 runs (4 to 13 atoms): 15 to 39 s each on 4 vCPUs (AMD EPYC).", "PBE0 single points without and with spin–orbit coupling, in the DFT code, 2 runs (37 to 41 atoms): 43 s each on 16 vCPUs (AMD EPYC).", "CCSD(T) in a triple-zeta basis, and MP2 in a quadruple-zeta one, in the DFT code, 3 runs (28 to 41 atoms): 41 to 114 s each on one H200.", "PBE0 single points without and with spin–orbit coupling, in the DFT code, 2 runs (4 to 13 atoms): 3 to 6 s each on 4 vCPUs (AMD EPYC).", "CCSD(T) in a triple-zeta basis, and MP2 in a quadruple-zeta one, in the DFT code (4 atoms): 3 s on 4 vCPUs (AMD EPYC).", "PBE0 single points without and with spin–orbit coupling, in the DFT code (28 atoms): 31 s on 8 vCPUs (AMD EPYC).", "CCSD(T) in a triple-zeta basis, and MP2 in a quadruple-zeta one, in the DFT code (13 atoms): 26 s on 8 vCPUs (AMD EPYC).", "search for the saddle point, with the learned potential OrbMol-v2 (41 atoms): 2,091 s on 4 vCPUs (AMD EPYC).", "PBE0-D3(BJ) saddle search and vibrations, in the DFT code (41 atoms): 534 s on 16 vCPUs (AMD EPYC)."]}